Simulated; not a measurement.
{"formula": "LiAgGaF5", "space_group": "C2/c", "property": "relaxed structure and formation energy", "method": {"name": "r²SCAN", "program": "dft", "known_error": "On oxides and halides in our tests, it missed measured formation enthalpies by 0.07 eV per atom and volumes by 1% on average. Its competing phases and elements may have used any of our builds. Put on one zero, their energies agreed within 0.13 meV per atom in nine of ten, but about one magnetic run in fifty ended in another state."}, "notes": ["A learned potential took the relaxation's first steps, and DFT finished it. No distortion of lower symmetry was looked for, except any that an order of spins or orbitals brings, so the crystal may be unstable against one.", "The hull is built from a list of measured and predicted phases of these elements, in the same method. Most of those were relaxed by a learned potential and then loosely by DFT, which in a few left the potential's cell as it was.", "In our tests the cohesive energies of 22 transition metals missed by 0.4 eV per atom on average, and a compound carries its elements' errors in proportion.", "A label such as F1 counts that element's sites, in the structure's order.", "The formation energy is relative to bcc Li, fcc Ag, α-Ga and F₂ molecules.", "Our list of phases has no other structure of this formula, so none was compared.", "r²SCAN puts Cu's and Ag's filled d levels too high, so such a compound's gap is typically 1 to 2 eV too narrow, and can close."], "structure": {"cell": {"a": 6.574, "b": 9.115, "c": 7.3, "beta": 112.83}, "sites": [["Li", "4e", 0, 0.3121, 0.25], ["Ag", "4e", 0, 0.6597, 0.25], ["Ga", "4a", 0, 0, 0], ["F", "4e", 0, 0.9337, 0.25], ["F", "8f", 0.1, 0.1886, 0.1013], ["F", "8f", 0.207, 0.4386, 0.4228]], "relaxed_in": "r²SCAN", "before_relaxation": {"source": "a calculated one from the Alexandria database", "space_group": "C2/c", "cell": {"a": 6.727, "b": 9.348, "c": 7.474, "beta": 113.56}, "sites": [["Li", "4e", 0, 0.3105, 0.25], ["Ag", "4e", 0, 0.6608, 0.25], ["Ga", "4a", 0, 0, 0], ["F", "4e", 0, 0.9335, 0.25], ["F", "8f", 0.1009, 0.1865, 0.103], ["F", "8f", 0.2086, 0.4388, 0.4198]]}}, "values": {"formation_energy_eV_per_atom": -2.565, "energy_above_hull_meV_per_atom": 7, "cohesive_energy_eV_per_atom": 4.02, "band_gap_eV": 3.07, "gap_is_direct": true, "least_direct_gap_eV": 3.07, "density_g_per_cm3": 4.61, "volume_Å3_per_atom": 12.6, "magnetic_order": "none", "dimensions_of_bonding": 3, "is_polar": false, "nearest_neighbours_Å": {"Li–F": 1.85, "Ga–F": 1.87, "Ag–F": 2.44}, "neighbours": {"Li": "4 F (2 at 1.85 and 2 at 1.86 Å) [LiF₄ tetrahedron, angles 103 to 116°]", "Ag": "7 F at 2.44 to 2.76 Å [2 more F at 3.30 Å]", "Ga": "6 F (2 at 1.87, 2 at 1.89 and 2 at 1.92 Å) [GaF₆ octahedron]", "F1": "2 Ga at 1.92 Å (143° apart) and 1 Ag at 2.50 Å", "F2": "1 Li at 1.85 Å, 1 Ga at 1.89 Å and 2 Ag at 2.44 and 2.76 Å", "F3": "1 Li at 1.86 Å, 1 Ga at 1.87 Å and 1 Ag at 2.48 Å"}, "shortest_distances_of_other_pairs_Å": {"Li–Ag": 3.17, "Li–Ga": 3.38, "Ag–Ga": 3.41, "Ga–Ga": 3.65}, "lowest_mixture_of_other_formulas": [{"formula": "LiAg2GaF6", "space_group": "P2_1/c", "share_of_atoms": 0.625, "formation_energy_eV_per_atom": -2.307, "structure_is_from": "Alexandria"}, {"formula": "LiGaF4", "space_group": "P2_1/c", "share_of_atoms": 0.375, "formation_energy_eV_per_atom": -3.013, "structure_is_by_analogy": true}], "energy_above_that_mixture_meV_per_atom": 7}, "notes_on_the_results": {"notes": ["Through its 4 F, Li shares an edge with 1 Ag, and corners with 4 Ag and 4 Ga. Through its 7 F, Ag shares edges with 1 Li, 2 Ag and 4 Ga, and corners with 4 Li. Through its 6 F, Ga shares edges with 4 Ag, and corners with 4 Li and 2 Ga (Ga–F–Ga 143°).", "The relaxed crystal is itself among the listed phases, one from Alexandria.", "No moments survive from a start with parallel spins.", "The band gap is direct, at Γ."]}, "run_times": {"relaxation_and_ground_state": ["The learned potential PET-MAD, first guess at the structure, which DFT may not use (16 atoms): 14 s on 4 vCPUs (AMD EPYC).", "r²SCAN single point, 2 runs (16 atoms): 14 s (48 k-points, spin-polarised) and 15 s (192 k-points) on 4 vCPUs (Intel Xeon 6975P-C).", "r²SCAN relaxation (16 atoms, 48 k-points, 6 steps): 27 s on 4 vCPUs (Intel Xeon Platinum 8488C).", "r²SCAN single point with band energies, 2 runs (16 atoms, 48 k-points): 9 s (bands at 5 k-points) and 16 s (bands at 116 k-points) on 4 vCPUs.", "Together these used 6.3 vCPU-minutes."]}}